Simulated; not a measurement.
{"formula": "ZnMoO4", "space_group": "P-1", "property": "relaxed structure and ground state", "method": {"name": "HSEsol", "program": "dft", "in_general": "The crystal is relaxed with density functional theory in a plane-wave PAW code, using HSEsol, a hybrid of PBEsol with a quarter of exact exchange at short range, with spin. DFT starts from a learned potential's guess (PET-MAD or PET-OMat) where that lies near the starting structure, and from the starting structure too where the guess goes far. A few collinear magnetic orders are tried wherever a moment survives, and the relaxation keeps the starting symmetry unless such an order lowers it. All this is at 0 K, for perfectly ordered crystals, without zero-point energy, spin–orbit coupling, a Hubbard U or long-range dispersion forces. Here r²SCAN relaxes each crystal first and searches its magnetic orders. HSEsol then relaxes it again on a coarser k-mesh, and its energy is corrected to the usual mesh by the change that r²SCAN shows between the two. In HSE06, where we tested it, that leaves an error of about 2 meV per atom in an insulator, and up to 20 in a metal. Where both functionals give a crystal no moments and a gap of over 0.15 eV, and r²SCAN shows that the coarser mesh displaces its structure, that is corrected in the same way.", "caveats": ["HSEsol keeps HSE06's screening length, which HSE06's authors chose partly by its agreement with 13 solids' measured band gaps, and this crystal may have been among them."]}, "structure": {"cell": {"a": 6.926, "b": 8.279, "c": 9.67, "alpha": 96.54, "beta": 107.12, "gamma": 101.88}, "sites": [["Zn", "2i", 0.0322, 0.1154, 0.2882], ["Zn", "2i", 0.2528, 0.6943, 0.9097], ["Zn", "2i", 0.4666, 0.3035, 0.5127], ["Mo", "2i", 0.0218, 0.2952, 0.6242], ["Mo", "2i", 0.3019, 0.3946, 0.1617], ["Mo", "2i", 0.494, 0.0134, 0.2431], ["O", "2i", 0.0209, 0.1229, 0.713], ["O", "2i", 0.049, 0.2694, 0.1436], ["O", "2i", 0.143, 0.27, 0.4854], ["O", "2i", 0.1499, 0.4789, 0.7514], ["O", "2i", 0.234, 0.7027, 0.4622], ["O", "2i", 0.2608, 0.5567, 0.0707], ["O", "2i", 0.2645, 0.8681, 0.7633], ["O", "2i", 0.3408, 0.9029, 0.0724], ["O", "2i", 0.3506, 0.1403, 0.3161], ["O", "2i", 0.4425, 0.2847, 0.0822], ["O", "2i", 0.4451, 0.4795, 0.3497], ["O", "2i", 0.452, 0.1292, 0.6446]], "relaxed_in": "HSEsol", "starting_structure": "a measured one from the Crystallography Open Database", "before_relaxation": {"space_group": "P-1", "cell": {"a": 6.965, "b": 8.373, "c": 9.625, "alpha": 96.3, "beta": 106.72, "gamma": 103.28}, "sites": [["Zn", "2i", 0.0323, 0.113, 0.2862], ["Zn", "2i", 0.2508, 0.6946, 0.9094], ["Zn", "2i", 0.4647, 0.3057, 0.5114], ["Mo", "2i", 0.0208, 0.2957, 0.6251], ["Mo", "2i", 0.3001, 0.3964, 0.1591], ["Mo", "2i", 0.4952, 0.0115, 0.2441], ["O", "2i", 0.0212, 0.1272, 0.7172], ["O", "2i", 0.0493, 0.2668, 0.1416], ["O", "2i", 0.1441, 0.2685, 0.4857], ["O", "2i", 0.1484, 0.4838, 0.7513], ["O", "2i", 0.2336, 0.6991, 0.4607], ["O", "2i", 0.2532, 0.5624, 0.0738], ["O", "2i", 0.2637, 0.867, 0.7635], ["O", "2i", 0.3414, 0.906, 0.0712], ["O", "2i", 0.3506, 0.1395, 0.317], ["O", "2i", 0.4404, 0.29, 0.0732], ["O", "2i", 0.442, 0.479, 0.3491], ["O", "2i", 0.4504, 0.13, 0.6447]]}}, "values": {"volume_Å3_per_atom": 14.15, "density_g_per_cm3": 4.41, "formation_energy_eV_per_atom": -1.86, "band_gap_eV": 5.24, "least_direct_gap_eV": 5.32, "magnetic_order": "none"}, "measured": ["Measured at an unlisted temperature: a = 6.965 Å, b = 8.373 Å, c = 9.625 Å, α = 96.30°, β = 106.72° and γ = 103.28° (Abrahams, Journal of Chemical Physics 46, 2052, 1967; COD 1528282). The relaxed volume is 0.8% smaller. In the measured cell, the relaxed fractional coordinates put every atom within 0.10 Å of its measured place."], "notes_on_the_results": {"notes": ["Relaxed ZnMoO₄: space group P-1, 36 atoms in the primitive cell, 14.15 Å³ per atom, 4.41 g/cm³", "Neighbours: Zn1 has 5 O at 1.93 to 2.10 Å [distorted ZnO₅ trigonal bipyramid]. Zn2 and Zn3 have 6 O at 1.97 to 2.26 Å [ZnO₆ octahedron, uneven bonds, angles 78 to 104°]. Mo1, Mo2 and Mo3 have 4 O at 1.71 to 1.81 Å [MoO₄ tetrahedron, angles 106 to 113°]. O1, O4, O5, O6, O8, O10 and O12 have 1 Mo at 1.71 to 1.75 Å and 1 Zn at 1.93 to 2.06 Å (Mo–O–Zn 138 to 170°). O2, O3, O7 and O9 have 1 Mo at 1.78 to 1.81 Å and 2 Zn at 2.00 to 2.14 Å. O11 has 1 Mo at 1.77 Å and 2 Zn at 1.97 and 2.26 Å. The shortest Zn–Zn distance is 3.11 Å, Zn–Mo 3.25 Å and Mo–Mo 3.75 Å.", "Formation energy: −1.860 eV per atom, from hcp Zn (space group P6_3/mmc), bcc Mo (space group Im-3m) and O₂ molecules.", "Magnetism: no moments.", "r²SCAN had relaxed the crystal to 14.37 Å³ per atom.", "Band gap (HSEsol): 5.24 eV, indirect, from a point near k = (−0.33, 0.47, 0.33) to the zone-boundary point k = (0, 0, 0.5). The least direct gap is 5.32 eV, at the zone-boundary point k = (0, 0, 0.5). On this structure r²SCAN's gap is 4.05 eV, and its least direct gap is 4.13 eV. Here k is in the reciprocal axes of the conventional cell."]}, "run_times": {"this_calculation": ["The learned potential PET-MAD, first guess at the structure, which DFT may not use (36 atoms): 12 s on 4 vCPUs (AMD EPYC).", "r²SCAN single point, 3 runs (36 atoms): from 21 s (90 k-points) to 59 s (24 k-points, spin-polarised) on 16 vCPUs, summing to 1.7 min.", "r²SCAN single point (36 atoms, 8 k-points): 16 s on 4 vCPUs (Intel Xeon).", "r²SCAN relaxation (36 atoms, 24 k-points, 5 steps): 11 s on 16 vCPUs (AMD EPYC).", "HSEsol relaxation (36 atoms, 8 k-points, 7 steps): 9.9 min on 16 vCPUs (AMD EPYC).", "r²SCAN single point with band energies, 2 runs (36 atoms, 24 k-points): 15 s (bands at 22 k-points) and 21 s (bands at 93 k-points) on 16 vCPUs (AMD EPYC).", "HSEsol single point with band energies (36 atoms, 12 k-points, bands at 2 k-points): 3.3 min on 16 vCPUs (Intel Xeon).", "Together these used 4.2 vCPU-hours."]}}